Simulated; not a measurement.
{"formula": "FePt", "space_group": "Pmma", "property": "orbital make-up of the electronic states", "method": {"name": "r²SCAN, with Löwdin's projections of the states", "program": "our DFT code", "known_error": "In our tests on 61 crystals, our DFT code and VASP agreed within 0.05 eV on a centre and 1 point on a share nine times in ten, but another choice of orbitals often changes a share by 10 to 60% of itself, and typically moves a centre by 0.1 eV, or by 0.3 for an early metal's d and 0.7 for a metal's p."}, "notes": ["Our DFT code projects the states on free atoms' orbitals, made orthogonal by Löwdin's method, and our own script averages over energy, so counts and shares are approximate.", "A shell's centre is the mean energy of the middle 80% of its filled states, over all its element's atoms, and its marks are the means around their 10% and 90% points. Its count includes its share of the bonds, so a formally empty shell has one too.", "Energies are from the Fermi level, and states are counted down to −12 eV. A shell may have gaps between its marks, so its centre is a mean and needn't be a level. Weight in a distant band can pull a mark far out, and the centre too.", "Densities of states are of both spins, and are converged to about 5%, except beside narrow peaks and in dips. Those at the Fermi level are averaged over about 0.1 eV, so beside a steep edge they take in its tail.", "The rest of the states lies in shells that aren't named, such as most elements' outer s, or in no orbital, as between the atoms. Most metals' empty p shells aren't projected on, so their neighbours' counts and shares take in part of that weight.", "These states are calculated without spin–orbit coupling, which would split Pt 5d.", "The remaining notes are on the crystal's structure and ground state.", "r²SCAN puts the magnetic metals Cr, Fe and Co too low in energy beside many of their compounds, so one that has been made can seem unstable, most of all where that element is among its competing phases.", "r²SCAN can give a metal moments that are too large, or that the real one lacks, and can choose the wrong order."], "caution": "The crystal's structure or ground state is in some doubt; see the notes after the results.", "structure": {"cell": {"a": 4.455, "b": 2.716, "c": 4.627}, "sites": [["Fe", "2e", 0.25, 0, 0.1864], ["Pt", "2f", 0.25, 0.5, 0.6902]], "relaxed_in": "r²SCAN", "starting_structure": "a calculated one from the Alexandria database"}, "values": {"filled_shells": {"Fe 3d": {"electrons_per_atom": 6.5, "centre_eV": -3.51, "lower_mark_eV": -5.7, "upper_mark_eV": -0.9}, "Pt 5d": {"electrons_per_atom": 9.1, "centre_eV": -3.79, "lower_mark_eV": -6.1, "upper_mark_eV": -1.4}}, "states_at_the_fermi_level_per_eV_per_atom": 0.52, "mean_states_per_eV_per_atom_in_ranges_from_the_fermi_level": {"−1.5 to 0 eV": 0.82, "−0.3 to 0 eV": 0.58, "0 to 0.3 eV": 0.64, "0 to 1.5 eV": 0.91}, "shares_at_the_fermi_level_percent": {"Fe 3d": 63, "Pt 5d": 16, "the rest": 21}, "states_at_the_fermi_level_per_eV_per_atom_of_its_element": {"Fe 3d": 0.66, "Pt 5d": 0.17}}, "ground_state": {"method": "r²SCAN", "program": "our DFT code", "energy_above_hull_meV_per_atom": 41, "magnetic_order": "ferromagnetic", "kind_of_order_is_decided_in_this_method": false}, "notes_on_the_results": {"notes": ["Within 1.5 eV of the Fermi level the density of states, per eV and atom and averaged over about 0.1 eV, is highest (1.35) at −1.40 eV. Within 1.5 eV of the Fermi level it is lowest (0.52) at the Fermi level.", "The remaining notes are on the crystal's structure and ground state.", "The crystal's relaxation began in space group Cmcm with 4 atoms in the primitive cell, and didn't keep that symmetry.", "The crystal lies 41 meV per atom above another structure of this formula, a measured one (COD 1540807) in space group P4/mmm.", "The magnetic order is undecided, since an order that lay near or below parallel spins in rougher runs has no final run on this structure."]}, "run_times": {"this_property": ["Our DFT code, r²SCAN single point with density of states (8 atoms, 448 k-points, 2,520-point k-mesh for the density of states, spin-polarised): 82 s on 16 vCPUs (AMD EPYC)."]}}